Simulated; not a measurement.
{"formula": "La12AlGe5", "space_group": "Immm", "property": "relaxed structure and formation energy", "method": {"name": "r²SCAN", "program": "dft", "known_error": "On alloys and other crystals with few anions or none in our tests, it missed measured formation enthalpies by 0.05 eV per atom and volumes by 1.5% on average. Its competing phases and elements may have used any of our builds. Put on one zero, their energies agreed within 0.13 meV per atom in nine of ten, but about one magnetic run in fifty ended in another state."}, "notes": ["A learned potential took the relaxation's first steps, and DFT finished it. No distortion of lower symmetry was looked for, except any that an order of spins or orbitals brings, so the crystal may be unstable against one.", "The hull is built from a list of measured and predicted phases of these elements, in the same method. Most of those were relaxed by a learned potential and then loosely by DFT, which in a few left the potential's cell as it was.", "The states at the Fermi level are averaged over about 0.1 eV.", "A label such as La1 counts that element's sites, in the structure's order.", "The formation energy is relative to double hcp La, fcc Al and diamond Ge.", "Our list of phases has no other structure of this formula, so none was compared."], "caution": "Some of these results are doubtful; see the notes after them.", "structure": {"cell": {"a": 9.982, "b": 10.443, "c": 10.658}, "sites": [["La", "8l", 0, 0.1967, 0.2507], ["La", "8m", 0.2871, 0, 0.1738], ["La", "8n", 0.2345, 0.3236, 0], ["Al", "2a", 0, 0, 0], ["Ge", "2c", 0.5, 0.5, 0], ["Ge", "4h", 0, 0.37, 0.5], ["Ge", "4j", 0.5, 0, 0.383]], "relaxed_in": "r²SCAN", "before_relaxation": {"source": "a calculated one from the Alexandria database", "space_group": "Immm", "cell": {"a": 10.01, "b": 10.375, "c": 10.653}, "sites": [["La", "8l", 0, 0.1972, 0.2517], ["La", "8m", 0.2879, 0, 0.1738], ["La", "8n", 0.2341, 0.323, 0], ["Al", "2a", 0, 0, 0], ["Ge", "2c", 0.5, 0.5, 0], ["Ge", "4h", 0, 0.3683, 0.5], ["Ge", "4j", 0.5, 0, 0.3815]]}}, "values": {"formation_energy_eV_per_atom": -0.611, "energy_above_hull_meV_per_atom": 84, "cohesive_energy_eV_per_atom": 4.51, "band_gap_eV": 0.0, "states_at_fermi_level_per_eV_per_atom": 0.73, "unenhanced_sommerfeld_coefficient_mJ_per_K2_per_mol_of_atoms": 1.72, "density_g_per_cm3": 6.15, "volume_Å3_per_atom": 30.86, "magnetic_order": "ferromagnetic", "kind_of_order_is_decided_in_this_method": false, "net_moment_μB_per_formula_unit": 0.68, "dimensions_of_bonding": 3, "is_polar": false, "nearest_neighbours_Å": {"Ge–Ge": 2.49, "La–Ge": 3.08, "La–Al": 3.37}, "neighbours": {"La1": "3 Ge (1 at 3.21, 1 at 3.36 and 1 at 3.47 Å), 1 Al at 3.37 Å and 8 La at 3.62 to 3.90 Å", "La2": "3 Ge (1 at 3.08 and 2 at 3.13 Å), 1 Al at 3.41 Å and 9 La at 3.62 to 3.94 Å", "La3": "4 Ge (3 at 3.23 and 1 at 3.33 Å), 9 La at 3.68 to 3.94 Å and 1 Al at 4.11 Å", "Al": "12 La (4 at 3.37, 4 at 3.41 and 4 at 4.11 Å) [distorted icosahedron]", "Ge1": "8 La (4 at 3.23 and 4 at 3.36 Å) [cube]", "Ge2 and Ge3": "1 Ge at 2.49 to 2.71 Å and 8 La at 3.08 to 3.47 Å"}, "lowest_mixture_of_other_formulas": [{"formula": "La7Ge3", "space_group": "P6_3mc", "share_of_atoms": 0.432, "formation_energy_eV_per_atom": -0.696, "structure_is_from": "Alexandria"}, {"formula": "La4Ge3", "space_group": "I-43d", "share_of_atoms": 0.346, "formation_energy_eV_per_atom": -0.974, "structure_is_by_analogy": true}, {"formula": "La3Al", "space_group": "P6_3/mmc", "share_of_atoms": 0.222, "formation_energy_eV_per_atom": -0.259, "structure_is_from": "the Materials Project"}], "energy_above_that_mixture_meV_per_atom": 84}, "notes_on_the_results": {"notes": ["The magnetic order is undecided, since a rougher run with opposed spins, which are slight within the atomic spheres, ended near or below parallel spins and wasn't followed up. DFT often gives a metal weak moments that the real one lacks, so this one's may not be real."]}, "run_times": {"relaxation_and_ground_state": ["The learned potential PET-MAD, first guess at the structure, which DFT may not use (18 atoms): 13 s on 4 vCPUs (AMD EPYC).", "r²SCAN single point (18 atoms, 16 k-points, spin-polarised): 2.0 min on 4 vCPUs (Intel Xeon).", "r²SCAN single point, 10 runs: from 7 s (18 atoms, 96 k-points, light settings) to 94 s (18 atoms, 96 k-points, spin-polarised, light settings) on 16 vCPUs (AMD EPYC), summing to 7.7 min.", "r²SCAN relaxation, 2 runs (18 atoms, 72 k-points, spin-polarised, 12 steps): 2.4 to 5.0 min each on 16 vCPUs (AMD EPYC).", "r²SCAN single point with band energies (18 atoms, 192 k-points, bands at 107 k-points, spin-polarised): 1.9 min on 16 vCPUs (AMD EPYC).", "Together these used 4.7 vCPU-hours."]}}